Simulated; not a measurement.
{"formula": "LaMn4Al8", "space_group": "I4/mmm", "property": "electric field gradients and quadrupole couplings", "method": {"name": "r²SCAN", "program": "dft", "known_error": "In our tests on 74 crystals, none a known magnet or with a U, 83 quadrupole couplings lay typically 10% from the measured ones, but small ones can be far off, and in four salts with nearly degenerate d orbitals Fe's Mössbauer splittings were mostly 1.6 to 3 times too large."}, "notes": ["The gradients are for atoms at rest. Vzz is the tensor's principal value of largest size. A coupling is the size of eQVzz/h, for the isotope's tabulated quadrupole moment Q (Stone, IAEA, INDC(NDS)-0833, 2021). A site's number counts its element's sites in the structure's order.", "The gradients are those of the magnetic state, whose order, uneven filling of the orbitals or slight distortion can give a site a gradient or an asymmetry that the structure's symmetry forbids. Where it makes a site's atoms differ, the largest is given. An NQR line leaves out the hyperfine field of that order, which would split it.", "The remaining notes are on the crystal's structure and ground state.", "A non-collinear magnetic order, of which none was calculated, may be lower.", "r²SCAN can give a metal moments that are too large, or that the real one lacks, and can choose the wrong order."], "caution": "Some of these results are doubtful; see the notes after them.", "values": {"sites": {"La": {"Vzz_1e21_V_per_m2": 3.67, "asymmetry": 0.0, "isotope": "139La", "quadrupole_coupling_size_MHz": 18.3, "highest_NQR_line_MHz": 3.92}, "Mn": {"Vzz_1e21_V_per_m2": -3.28, "asymmetry": 0.63, "isotope": "55Mn", "quadrupole_coupling_size_MHz": 26.2, "highest_NQR_line_MHz": 7.37}, "Al1": {"Vzz_1e21_V_per_m2": -1.9, "asymmetry": 0.59, "Vzz_axis": "at right angles to c", "isotope": "27Al", "quadrupole_coupling_size_MHz": 6.74, "highest_NQR_line_MHz": 1.91}, "Al2": {"Vzz_1e21_V_per_m2": 2.91, "asymmetry": 0.65, "Vzz_axis": "at right angles to c", "isotope": "27Al", "quadrupole_coupling_size_MHz": 10.3, "highest_NQR_line_MHz": 2.89}}}, "structure": {"cell": {"a": 9.046, "c": 5.141}, "sites": [["La", "2a", 0, 0, 0], ["Mn", "8f", 0.25, 0.25, 0.25], ["Al", "8i", 0.3462, 0, 0], ["Al", "8j", 0.2736, 0.5, 0]], "relaxed_in": "r²SCAN", "starting_structure": "a calculated one from the Materials Project"}, "ground_state": {"method": "r²SCAN", "program": "dft", "energy_above_hull_meV_per_atom": 17, "magnetic_order": "antiferromagnetic"}, "notes_on_the_results": {"notes": ["By Löwdin's projections, Al1's p orbital along the axis of Vzz holds 0.87 electrons, and the two across it 0.71 each on average; Al2's p orbital along the axis of Vzz holds 0.67 electrons, and the two across it 0.85 each on average. These counts move charge from anions to cations, so they compare only between sites with like neighbours, and to about 0.03 electron. In our tests an imbalance of under 0.2 electron followed the gradient poorly.", "At La and Mn, a coarser mesh of k-points may change the gradient by up to a quarter, or by 0.04 × 10²¹ V/m² where it is small.", "The remaining notes are on the crystal's structure and ground state.", "Against the structure on which the magnetic orders were first compared, the lowest one's relaxation strains the crystal by up to 1.7%."]}, "run_times": {"this_property": ["r²SCAN single point with electric field gradients, 2 runs (26 atoms, spin-polarised): 12 s (250 k-points) and 20 s (128 k-points) on 16 vCPUs (AMD EPYC).", "r²SCAN single point (26 atoms, 324 k-points, spin-polarised): 35 s on 16 vCPUs (AMD EPYC).", "Together these used 18 vCPU-minutes."]}}